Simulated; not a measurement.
{"formula": "Hf6PdSn", "space_group": "Pm-3", "property": "magnetic moments under pressure", "method": {"name": "r²SCAN, from cells of slightly less and more volume with the shape and atoms relaxed, at 0 K", "program": "dft", "known_error": "In our tests of r²SCAN on three strongly magnetic metals, the net moment's fall with pressure was within 12% of the measured one in two of them, but three times too small in YFe₂, and in 29 crystals whose d ln m/d ln V was 1 or more, another meta-GGA found no magnetic order in half, and typically differed by a factor of two in the rest."}, "notes": ["The values leave out spin–orbit coupling."], "caution": "The crystal's structure or ground state is in some doubt; see the notes after the results.", "values": {"log_moment_slope_with_log_volume": null, "hydrostatic_bulk_modulus_GPa": 119}, "structure": {"cell": {"a": 5.489}, "sites": [["Hf", "6f", 0.2449, 0, 0.5], ["Pd", "1a", 0, 0, 0], ["Sn", "1b", 0.5, 0.5, 0.5]], "relaxed_in": "r²SCAN", "starting_structure": "a calculated one from the Alexandria database"}, "ground_state": {"method": "r²SCAN", "program": "dft", "energy_above_hull_meV_per_atom": 86, "magnetic_order": "ferromagnetic", "kind_of_order_is_decided_in_this_method": false}, "notes_on_the_results": {"notes": ["With 2% less and more volume (steps of 0.02 in ln V), and the shape and atoms relaxed, in the same magnetic order, the pressure changes by +2.46 and −2.28 GPa, which is a bulk modulus of 119 GPa.", "The moments are too weak for a slope, at 0.042 μB per atom. From the squeezed cell to the stretched one, the integral of the spin density's size is 0.000, 0.042 and 0.065 μB per atom.", "The remaining notes are on the crystal's structure and ground state.", "DFT often gives a metal weak moments that the real one lacks, so this one's may not be real."]}, "run_times": {"this_property": ["r²SCAN relaxation in a fixed cell, 3 runs (8 atoms, 9×9×9 k-mesh, spin-polarised, 3 steps): 26 to 44 s each on 16 vCPUs (Intel Xeon), summing to 1.7 min."]}}